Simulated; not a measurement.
{"material": "amorphous Nb₆₈Al₃₂ oxide", "family": "optical oxide films and glasses", "design": {"base": "Nb", "second": "Al", "second_percent": 32, "third": null, "third_percent": 0, "fourth": null, "fourth_percent": 0}, "nominal_atomic_percent": {"Al": 10.06, "Nb": 21.38, "O": 68.55}, "method": "One cell of this glass, which learned potentials quenched from the melt and DFT then relaxed. One cell's values scatter about the glass's. Springs kept the hot anions from pairing. So fast a quench leaves more disorder than a real glass has, and the composition may really crystallise or unmix. VASP then calculated the cells in r²SCAN+rVV10 at one k-point, without spin. A cell counts as relaxed if no force is over 0.15 eV/Å. A learned potential proposes how the ions follow a strain or a field, and directions in which it slides are pinned. That can leave one cell's modulus a fifth too high. The moduli are Voigt's averages, an upper bound. Neighbours are counted within 1.32 times the cation's usual distance to its three nearest anions, and their means are over the cations. The mean bond length averages each kind of bond's median. The formation energy is from the elements' crystals and molecules, whose runs had their own cutoff and k-meshes, with no correction. The electrons' responses are plain r²SCAN's. The spectrum is of independent electrons on a finer mesh, with the empty bands raised by HSE06's shift. Tauc's line is fitted where α is 30,000 to 200,000 per cm, and no gap is given where it ends well below the cells' lowest transitions. The index is at 633 nm, from ε∞ in a finite field, with that spectrum's dispersion.", "check_against_measurements": {"summary": "Against measurements on dense films and bulk glasses of oxides and oxynitrides, this method's mean error, and its root-mean-square error in a change, were: density 1% low and 5% (45 cases); Young's modulus 18% low and 21% (29 cases); index 1% high and 3% (34 cases); dielectric constant κ 3% low and 37% (76 cases); Tauc gap 13% low and 23% (31 cases, and 1 with no value). Over amorphous materials of all sorts, they were 1% high and 2% for 50 bond lengths, and 1% high and 13% for 53 coordination numbers. No formation energy or thermal conductivity was compared.", "properties": {"density": {"bar": "met", "least_change_taken_as_resolved": "12%"}, "Young's modulus": {"bar": "missed, with an error in a change of 21% (23% among films), against a bar of 11% and 64% for predicting no change", "least_change_taken_as_resolved": "26%"}, "refractive index": {"bar": "missed, with an error in a change of 4.1% among films, against a bar of 3.5% and 19% for predicting no change", "least_change_taken_as_resolved": "7%"}, "dielectric constant κ": {"bar": "missed, with an error in a change of 37% (45% among films), against a bar of 15% and 90% for predicting no change", "least_change_taken_as_resolved": "57%"}, "Tauc gap": {"bar": "missed, with an error in a change of 23%, against a bar of 9% and 39% for predicting no change", "least_change_taken_as_resolved": "26%"}, "mean bond length": {"bar": "missed, with an error in a change of 2.7% among films, against a bar of 2% and 22% for predicting no change", "least_change_taken_as_resolved": "4%"}, "mean coordination number": {"bar": "missed, with an error in a change of 13% (15% among films), against a bar of 10% and 69% for predicting no change", "least_change_taken_as_resolved": "17%"}}}, "atoms_in_the_cell": {"Al": 10, "Nb": 22, "O": 70}, "density_g_per_cm3": 3.974, "youngs_modulus_gpa": 68.587, "mean_coordination": 5.094, "mean_bond_length_angstrom": 1.9, "formation_energy_ev_per_atom": -2.938, "static_dielectric_constant": 18.177, "refractive_index": 2.02, "tauc_gap_ev": 4.225, "bulk_modulus_gpa": 51.652, "shear_modulus_gpa": 26.819, "electronic_dielectric_constant": 3.898, "hse06_gap_between_levels_at_gamma_ev": 4.188, "failures": [], "structure_from_the_learned_potential": {"cubic_cell_side_angstrom": 11.31, "positions_angstrom": {"Al": [[3.159, 6.776, 3.039], [6.193, 8.401, 10.929], [8.628, 4.376, 6.988], [0.339, 10.985, 2.913], [7.79, 2.568, 4.938], [8.368, 7.459, 1.85], [9.139, 9.251, 3.614], [10.797, 1.198, 8.833], [1.101, 8.708, 3.936], [8.127, 5.872, 4.171]], "Nb": [[9.574, 3.348, 11.194], [3.656, 4.337, 7.837], [8.616, 0.077, 1.291], [4.019, 9.893, 7.323], [0.681, 3.828, 6.828], [8.154, 7.697, 8.002], [5.203, 6.941, 5.661], [10.622, 6.846, 6.176], [2.274, 3.718, 3.901], [3.45, 10.179, 2.6], [4.425, 1.709, 5.33], [1.107, 0.394, 5.952], [7.76, 10.689, 9.457], [5.582, 1.892, 2.438], [6.096, 5.501, 1.535], [4.984, 0.237, 10.631], [2.935, 7.518, 9.74], [6.639, 4.562, 9.566], [10.796, 2.515, 3.256], [8.918, 10.99, 6.434], [1.874, 10.965, 10.946], [10.722, 6.883, 10.721]], "O": [[3.228, 0.712, 10.055], [2.159, 5.326, 3.047], [9.896, 7.405, 0.977], [7.048, 6.267, 9.151], [8.34, 1.404, 6.155], [0.449, 5.664, 7.2], [4.889, 3.756, 9.073], [10.79, 10.716, 6.303], [3.07, 8.33, 8.068], [1.421, 10.889, 1.518], [4.761, 5.614, 6.895], [6.885, 7.378, 0.862], [7.879, 4.277, 5.375], [2.024, 9.325, 10.272], [10.423, 2.626, 9.749], [10.246, 0.547, 2.1], [7.058, 0.747, 2.235], [7.552, 3.718, 8.189], [8.49, 9.56, 1.986], [8.484, 10.348, 4.766], [8.629, 1.735, 0.327], [4.889, 8.844, 6.115], [0.273, 3.525, 4.718], [0.475, 1.583, 7.322], [1.938, 3.549, 8.235], [4.045, 3.068, 3.708], [7.942, 5.659, 2.359], [4.227, 0.57, 3.194], [6.577, 0.842, 9.631], [10.886, 9.427, 3.364], [9.3, 0.308, 8.502], [4.746, 9.13, 3.014], [4.666, 0.141, 6.248], [10.318, 5.108, 10.615], [7.853, 4.147, 10.98], [7.754, 9.942, 7.597], [4.536, 7.869, 10.6], [6.149, 3.642, 2.192], [4.901, 10.311, 8.881], [10.479, 3.363, 1.554], [9.887, 7.733, 9.35], [6.303, 10.188, 11.192], [5.079, 1.636, 0.614], [0.07, 0.874, 4.225], [10.161, 3.55, 7.019], [2.247, 8.242, 2.682], [1.316, 6.957, 10.683], [8.96, 10.572, 10.889], [0.448, 0.316, 10.005], [2.245, 10.618, 6.922], [1.44, 2.604, 2.661], [9.557, 8.336, 6.691], [0.695, 7.726, 5.274], [3.645, 6.939, 4.702], [6.205, 1.948, 4.463], [3.821, 10.525, 0.716], [6.855, 7.491, 6.806], [4.578, 6.253, 2.17], [4.529, 2.891, 6.666], [8.548, 7.641, 3.632], [9.055, 6.021, 7.434], [9.014, 2.521, 3.699], [1.843, 10.356, 4.074], [6.388, 6.266, 4.45], [2.385, 4.301, 5.842], [7.352, 8.694, 9.59], [9.829, 5.88, 4.861], [3.154, 5.816, 9.003], [5.498, 5.123, 11.189], [2.438, 1.646, 5.288]]}}, "structure_relaxed_by_dft": {"cubic_cell_side_angstrom": 11.279, "positions_angstrom": {"Al": [[3.126, 6.762, 3.041], [6.146, 8.412, 10.933], [8.61, 4.372, 6.976], [0.322, 10.961, 2.915], [7.782, 2.558, 4.948], [8.362, 7.456, 1.855], [9.109, 9.224, 3.617], [10.763, 1.183, 8.801], [1.101, 8.698, 3.956], [8.109, 5.843, 4.145]], "Nb": [[9.534, 3.333, 11.124], [3.641, 4.311, 7.793], [8.56, 0.076, 1.297], [4.041, 9.844, 7.314], [0.672, 3.787, 6.795], [8.117, 7.669, 7.989], [5.214, 6.895, 5.614], [10.59, 6.822, 6.171], [2.271, 3.707, 3.906], [3.445, 10.165, 2.591], [4.434, 1.685, 5.318], [1.114, 0.363, 5.924], [7.712, 10.652, 9.439], [5.544, 1.937, 2.442], [6.074, 5.541, 1.555], [4.966, 0.279, 10.589], [2.926, 7.481, 9.727], [6.593, 4.538, 9.517], [10.764, 2.502, 3.218], [8.893, 10.929, 6.426], [1.867, 10.936, 10.925], [10.675, 6.884, 10.685]], "O": [[3.212, 0.71, 9.994], [2.122, 5.316, 3.047], [9.898, 7.405, 0.99], [7.048, 6.249, 9.108], [8.324, 1.382, 6.155], [0.453, 5.622, 7.179], [4.861, 3.708, 9.059], [10.768, 10.663, 6.277], [3.073, 8.319, 8.068], [1.408, 10.867, 1.53], [4.795, 5.583, 6.865], [6.862, 7.398, 0.892], [7.847, 4.279, 5.366], [2.01, 9.285, 10.27], [10.393, 2.637, 9.673], [10.198, 0.562, 2.127], [7.029, 0.767, 2.225], [7.525, 3.698, 8.155], [8.474, 9.514, 1.977], [8.445, 10.33, 4.747], [8.639, 1.685, 0.285], [4.916, 8.801, 6.103], [0.299, 3.508, 4.712], [0.473, 1.554, 7.306], [1.942, 3.506, 8.208], [4.048, 3.069, 3.683], [7.963, 5.643, 2.322], [4.206, 0.586, 3.208], [6.569, 0.878, 9.602], [10.853, 9.401, 3.375], [9.275, 0.271, 8.48], [4.763, 9.134, 2.988], [4.672, 0.132, 6.255], [10.2, 5.128, 10.573], [7.782, 4.055, 10.926], [7.703, 9.89, 7.577], [4.504, 7.867, 10.609], [6.135, 3.668, 2.195], [4.933, 10.285, 8.874], [10.457, 3.337, 1.514], [9.838, 7.753, 9.321], [6.277, 10.201, 11.185], [5.049, 1.669, 0.619], [0.074, 0.881, 4.222], [10.126, 3.522, 6.976], [2.242, 8.246, 2.691], [1.298, 6.899, 10.634], [8.91, 10.503, 10.861], [0.439, 0.306, 9.983], [2.264, 10.561, 6.882], [1.444, 2.58, 2.662], [9.532, 8.323, 6.674], [0.704, 7.7, 5.282], [3.628, 6.919, 4.696], [6.209, 1.942, 4.451], [3.798, 10.532, 0.708], [6.889, 7.41, 6.712], [4.519, 6.271, 2.136], [4.562, 2.89, 6.631], [8.512, 7.618, 3.647], [9.064, 5.998, 7.441], [8.998, 2.552, 3.703], [1.83, 10.348, 4.095], [6.341, 6.206, 4.335], [2.415, 4.305, 5.845], [7.271, 8.666, 9.567], [9.81, 5.853, 4.849], [3.182, 5.801, 8.948], [5.505, 5.168, 11.166], [2.439, 1.66, 5.296]]}}, "run_times": ["melt and quench on the learned potential PET-MAD-S 1.6 (with VASP's single points, to correct its pressure), 6 runs (101 to 102 atoms): 6,811 to 16,386 s each on 4 vCPUs (AMD EPYC).", "r²SCAN+rVV10 relaxation in VASP, 6 runs (101 to 102 atoms): 446 to 1,905 s each on 16 vCPUs (AMD EPYC, Intel Xeon).", "r²SCAN response to a field in VASP, 4 runs (101 to 102 atoms): 2,357 to 4,189 s each on 16 vCPUs (AMD EPYC).", "r²SCAN+rVV10 force constants in VASP, 4 runs (101 to 102 atoms): 548 to 1,974 s each on 16 vCPUs (AMD EPYC).", "r²SCAN+rVV10 elastic constants in VASP, 6 runs (101 to 102 atoms): 969 to 2,019 s each on 16 vCPUs (AMD EPYC, Intel Xeon).", "HSE06 levels in VASP, 4 runs (101 to 102 atoms): 209 to 569 s each on 16 vCPUs (AMD EPYC).", "r²SCAN optical spectrum in VASP, 4 runs (101 to 102 atoms): 698 to 1,546 s each on 16 vCPUs (AMD EPYC, Intel Xeon)."]}